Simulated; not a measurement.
{"formula": "Mg2InTi3S8", "space_group": "R-3m", "property": "plasma frequency and Fermi velocity", "method": {"name": "r²SCAN", "program": "The DFT code and BoltzTraP2 26.3.1", "known_error": "In our tests on 28 metals, its plasma frequencies missed the measured ones by 13% in the median and were mostly too high, most of all in the magnets Fe and FeSn, at 1.7 and 2.6 times the measured."}, "notes": ["BoltzTraP2 interpolated the bands from 280 irreducible k-points. The sums over the Fermi surface are at 300 K, without spin–orbit coupling, averaged over magnetic domains. The plasma frequency is Drude's, unscreened. All electrons are taken to have one mean free path λ, which isn't calculated. Correlations that make electrons heavier are left out.", "These are the figures of the magnetic order that is given, and can change much with that order.", "The remaining notes are on the crystal's structure and ground state.", "r²SCAN can give a metal moments that are too large, or that the real one lacks, and can choose the wrong order."], "caution": "Some of these results are doubtful; see the notes after them.", "values": {"plasma_frequency_eV": 0.39, "rms_fermi_velocity_1e5_m_per_s": 1.04, "resistivity_times_mean_free_path_1e-16_ohm_m2": 387, "lowest_plasma_frequency_eV": 0.07, "highest_plasma_frequency_eV": 0.48, "resistivity_times_mean_free_path_along_best_axis_1e-16_ohm_m2": 265, "resistivity_times_mean_free_path_along_worst_axis_1e-16_ohm_m2": null}, "structure": {"cell": {"a": 7.337, "c": 18.586}, "sites": [["Mg", "6c", 0, 0, 0.373], ["In", "3a", 0, 0, 0], ["Ti", "9d", 0.5, 0, 0.5], ["S", "6c", 0, 0, 0.2407], ["S", "18h", 0.1577, 0.8423, 0.0907]], "relaxed_in": "r²SCAN", "starting_structure": "a calculated one from the Materials Project"}, "ground_state": {"method": "r²SCAN", "program": "dft", "energy_above_hull_meV_per_atom": 70, "magnetic_order": "antiferromagnetic", "kind_of_order_is_decided_in_this_method": false}, "notes_on_the_results": {"notes": ["The plasma frequency is 0.48 eV in the ab plane and 0.07 along c, with a root mean square of 0.39. On their own k-mesh, these sums have 0.11 states per eV and atom at the Fermi level.", "The resistivity times λ is 265 × 10⁻¹⁶ Ω m² in the ab plane and 5200 along c, with a harmonic mean of 387. A product of over 999 isn't given as a value, since it is only rough, and the k-mesh's noise can make it far too low.", "A plasma frequency under 0.2 eV may be mostly the k-mesh's noise.", "In this method it has few carriers, whose number rests on a slight overlap of the bands, so these figures are only rough.", "The remaining notes are on the crystal's structure and ground state.", "The magnetic order is undecided, since the lowest states are too close to rank with confidence.", "In its magnetic order, a distortion strains the crystal by up to 0.6% and shifts atoms by up to 0.06 Å, which is averaged out in the structure that is given.", "The ground state's bands, in r²SCAN, touch or overlap only slightly, and that functional can close a real gap."]}, "run_times": {"this_property": ["r²SCAN single point with band energies, 5 runs (28 atoms, 200 k-points, spin-polarised): from 74 s (bands at 44 k-points) to 2.9 min (bands at 320 k-points) on 16 vCPUs (AMD EPYC), summing to 11 min.", "BoltzTraP2, band interpolation and Boltzmann transport, 3 runs (28 atoms, 16 bands): from 4 s (44 irreducible k-points) to 4 s (280 irreducible k-points) on 4 vCPUs (AMD EPYC), summing to 12 s.", "Together these used 3.0 vCPU-hours."]}}